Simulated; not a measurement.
{"formula": "Ca3Cd3CoO8", "space_group": "R-3m", "property": "orbital make-up of the electronic states", "method": {"name": "r²SCAN+U (U = 2.3 eV on Co), with Löwdin's projections of the states", "program": "our DFT code", "known_error": "In our tests on eleven compounds of Cr to Ni, VASP's U, which acts on other orbitals than our DFT code's, gave the d states 1 to 9 points more of the valence edge, in one made the lowest empty state another band's, and moved the d states' centre up by up to 0.4 eV and the anion's p down by up to 0.6 in the five where those were compared, while another choice of orbitals often changes a share by 10 to 60% of itself."}, "notes": ["Our DFT code projects the states on free atoms' orbitals, made orthogonal by Löwdin's method, and our own script averages over energy, so counts and shares are approximate.", "A shell's centre is the mean energy of the middle 80% of its filled states, over all its element's atoms, and its marks are the means around their 10% and 90% points. Its count includes its share of the bonds, so a formally empty shell has one too.", "What a shell has below the lowest energy that is counted, as in the 2s bands of N, O and F, is left out, so its count can be short.", "In our tests against measurement (in arXiv:1505.05245 and arXiv:2007.11150), r²SCAN put the d states of Zn and Cd 1.6 to 3.2 eV too high.", "Energies are from the valence-band top, and states are counted down to −12 eV, or −17 for Cd 4d. A shell may have gaps between its marks, so its centre is a mean and needn't be a level. Weight in a distant band can pull a mark far out, and the centre too.", "The U lowers the filled states of the shell that it acts on and raises the empty ones, so these figures depend on its size.", "The shares of the highest filled and the lowest empty state are means over any states that are degenerate with them. Those within 0.3 eV can differ, since a flatter band nearby can outweigh that state.", "The rest of the states lies in shells that aren't named, such as most elements' outer s, or in no orbital, as between the atoms. Most metals' empty p shells aren't projected on, so their neighbours' counts and shares take in part of that weight.", "The empty d shell of Ca is projected on for the shares, and not for the counts.", "The d shell of Ca is wide enough to take in part of the neighbours' states, so its weight in the filled states can be too high.", "The remaining notes are on the crystal's structure and ground state.", "In our tests on oxides, the gap in r²SCAN with a U missed measured ones by 0.5 eV on average, and was about as often too wide as too narrow.", "r²SCAN+U can choose the wrong magnetic order, or give one to a crystal that really has none."], "caution": "The crystal's structure or ground state is in some doubt; see the notes after the results.", "structure": {"cell": {"a": 6.603, "c": 15.938}, "sites": [["Ca", "9d", 0.5, 0, 0.5], ["Cd", "9e", 0.5, 0, 0], ["Co", "3a", 0, 0, 0], ["O", "6c", 0, 0, 0.2492], ["O", "18h", 0.1394, 0.8606, 0.0694]], "relaxed_in": "r²SCAN+U (U = 2.3 eV on Co)", "starting_structure": "a calculated one from the Alexandria database"}, "values": {"filled_shells": {"Cd 4d": {"electrons_per_atom": 10.0, "centre_eV": -6.59, "lower_mark_eV": -6.9, "upper_mark_eV": -5.2}, "Co 3d": {"electrons_per_atom": 6.9, "centre_eV": -3.32, "lower_mark_eV": -5.1, "upper_mark_eV": -0.8}, "O 2p": {"electrons_per_atom": 5.2, "centre_eV": -1.95, "lower_mark_eV": -4.4, "upper_mark_eV": -0.4}}, "shares_within_0.3_eV_of_the_valence_band_top_percent": {"O 2p": 83, "Co 3d": 7, "Cd 4d": 6, "Ca 3d": 2, "the rest": 2}, "shares_within_0.3_eV_of_the_conduction_band_bottom_percent": {"O 2p": 46, "Co 3d": 41, "Ca 3d": 4, "the rest": 8}, "shares_of_the_highest_filled_state_percent": {"O 2p": 92, "Cd 4d": 7, "the rest": 1}, "shares_of_the_lowest_empty_state_percent": {"Co 3d": 42, "O 2p": 41, "Ca 3d": 6, "the rest": 11}}, "ground_state": {"method": "r²SCAN+U", "program": "our DFT code", "energy_above_hull_meV_per_atom": 55, "magnetic_order": "antiferromagnetic"}, "notes_on_the_results": {"notes": ["The remaining notes are on the crystal's structure and ground state.", "The electrons with a U may settle in several states, and this is the lowest that a search found in this cell."]}, "run_times": {"this_property": ["Our DFT code, r²SCAN+U single point with density of states, 2 runs (30 atoms, 48 k-points, 486-point k-mesh for the density of states, spin-polarised): 2.2 to 2.4 min each on 16 vCPUs (Intel Xeon).", "Of these, the runs added for the analysis of the shells (methods run: r²SCAN+U) used 39 vCPU-minutes.", "Of these, the runs added for the analysis of the band edges (methods run: r²SCAN+U) used 35 vCPU-minutes.", "A calculation may also rest on runs that weren't added for it."]}}